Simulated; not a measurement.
{"formula": "BiIn2S4", "space_group": "Imma", "property": "core-level shift in X-ray photoemission", "of": {"line": "S 2p", "reference": "2H-TaS₂, in space group 194"}, "method": {"name": "r²SCAN without spin–orbit coupling, with a core electron lifted to the Fermi level on one atom in a supercell of 56 atoms, and the valence electrons relaxed (ΔSCF). Our own script subtracts the reference crystal's result", "program": "VASP 6.6.1", "known_error": "In our tests on 43 lines of metals it missed the measured shifts by 0.3 eV on average, and Pd's and Pt's in intermetallics were about 0.6 too high."}, "notes": ["The sites of S are numbered as the structure lists them, and a value without a site is the mean over its atoms.", "A positive shift is a higher binding energy than the reference's. The initial-state part is from the level's depth in the ground state, and the screening part is positive where the hole is screened less well than in the reference. Satellites, vibrations and surfaces are left out.", "The level's depth is from the crystal's own cell, and the screening part from two runs of the supercell with the same settings, with the hole and without. There the hole's atom is a species of its own, and the others may have softer PAW files.", "The reference was calculated at its measured structure.", "The remaining notes are on the crystal's structure and ground state.", "Another structure of this formula, one built by analogy with a form of BiGa₂S₄, in space group P4/nnc, lies 79 meV per atom below the crystal."], "structure": {"cell": {"a": 7.875, "b": 8.095, "c": 11.25}, "sites": [["Bi", "4a", 0, 0, 0], ["In", "4c", 0.25, 0.25, 0.25], ["In", "4e", 0, 0.25, 0.6342], ["S", "8h", 0, 0.024, 0.2501], ["S", "8i", 0.2487, 0.25, 0.0102]], "relaxed_in": "r²SCAN+rVV10", "starting_structure": "a calculated one from the Alexandria database"}, "values": {"binding_energy_from_the_fermi_level_eV": 161.93, "binding_energy_shift_eV": 1.12, "initial_state_part_eV": 1.35, "screening_part_eV": -0.23, "binding_energy_from_the_fermi_level_by_site_eV": {"S1": 161.91, "S2": 161.95}, "binding_energy_shift_by_site_eV": {"S1": 1.1, "S2": 1.14}, "initial_state_part_by_site_eV": {"S1": 1.36, "S2": 1.33}, "screening_part_by_site_eV": {"S1": -0.26, "S2": -0.19}, "counted_from": "the Fermi level", "reference_counted_from": "the Fermi level"}, "ground_state": {"method": "r²SCAN+rVV10", "program": "our DFT code", "energy_above_hull_meV_per_atom": 120, "magnetic_order": "none"}, "notes_on_the_results": {"notes": ["The remaining notes are on the crystal's structure and ground state.", "Spin–orbit coupling takes the ground state's density of states at the Fermi level from 0.25 to 0.30 per eV per atom."]}, "run_times": {"this_property": ["VASP, r²SCAN ground state with its core levels, 2 runs: 26 s (6 atoms, 900 k-points) and 3.2 min (14 atoms, 288 k-points) on 16 vCPUs.", "VASP, r²SCAN ΔSCF core-level binding energy from a ground state and a core-hole run, 3 runs: from 7.5 min (56 atoms, 16 k-points) to 13 min (54 atoms, 48 k-points) on 16 vCPUs, summing to 32 min.", "Together these used 9.5 vCPU-hours.", "Its runs, timed or not, include those on its reference."]}}